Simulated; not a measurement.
{"title": "On HfF₄(100), one Hf atom takes 1 py", "sort": "ligand addition", "process": "A model of a step in thermal atomic layer etching. Materials and reagents are varied systematically, so this pair needn't be a known or workable etch.", "surface": "HfF₄(100). The reacting atom is one of the top Hf atoms, chosen for its low coordination. It starts with 6 F as neighbours, of which 1 F is terminal.", "notation": "Each energy is that of its equation's right side less the left, so it's negative where energy is released. What isn't in square brackets is a gas. py is pyridine.", "series": [{"series": "On fluorides and fluorinated surfaces, a metal atom takes 1 py", "what_changes": "the surface", "here": "HfF₄(100)"}, {"series": "On surfaces of HfF₄, a metal atom takes 1 py", "what_changes": "the face or the site", "here": "HfF₄(100)"}, {"series": "On HfF₄(100), one Hf atom takes 1 of a neutral base", "what_changes": "the ligand", "here": "py"}, {"series": "On HfF₄(100), one Hf atom takes one py after another", "what_changes": "their number", "here": 1}], "method": {"slab": "The slab was cut from the crystal, at r²SCAN+rVV10's lattice, as a stoichiometric and nonpolar one whose ending the learned potential PET-MAD chose. Both its sides were relaxed in r²SCAN+rVV10 before its lowest atoms were held. For this record DFT relaxed all but the 54 held atoms of the slab's 160 (Hf₃₂F₁₂₈), in a periodic cell of 12.51 by 12.51 Å at 104° (1.52 nm²) that is 32.5 Å high.", "dft": "Plane-wave PAW DFT in our DFT code, with a cutoff of 570 eV (around which the plane waves fade out), the Γ point alone, Gaussian smearing of 0.02 eV and a dipole correction. Each gas is one molecule in a box, at the same cutoff. Structures were converged on r²SCAN+rVV10's own forces, to 0.03 eV/Å unless a doubt says otherwise, by our optimiser, in which a learned potential only chooses the next point. Each energy is then a single point with a search for lower electronic states, magnetic ones included. The values in HSE06-D3(BJ), rev-vdW-DF2, RPBE and ωB97M-V are such single points on r²SCAN+rVV10's structures, and not those methods' own minima or saddles. RPBE has no dispersion term, so can put a state that dispersion binds, as it does a large adsorbed molecule, far too high.", "search": "Each changed surface was searched with the potential PET-MAD-S 1.6, learned from r²SCAN without spin, with D3(BJ) added, in 144 to 480 relaxations from random starts, short hot dynamics, ligands placed anew and hops of anions. Only forms in which every ligand is whole and bonded to the reacting atom, and no other metal atom has moved by over 1.6 Å, were counted. Those counts include a deeper search, from new starts and with more moves of anions, for the surface without its Hf atom and 4 F. The vacancy was also searched without the limit on moves, which gained 0.1 eV at most. Molecules' shapes and spins were searched with the learned potential OrbMol-v2. DFT relaxed the lowest one or few of each, and its own lowest is given. A lower form may exist.", "crystal": "The bulk crystal is HfF₄ in the space group C2/c, relaxed in r²SCAN+rVV10, with a 3×3×4 mesh of k-points."}, "known_errors": ["This sort of step hasn't been checked against measurements on surfaces.", "A search with twice the effort and another seed led DFT to a form of one of the changed surfaces over 0.1 eV lower in 11 of 46 repeated cases (by up to 1.33 eV). Those repeats were made without any deeper search. On halides, slabs with 1.5 to 2.1 times the atoms changed 12 cases' energies by 0.076 eV on average (2.1% of their mean size), and by at most 0.22. VASP, on the same structures and where it found the same total moments, changed 26 cases' energies by 0.035 eV on average (1.3% of their mean size), and by at most 0.18. A finer k-mesh changed 24 cases' energies by 0.007 eV on average (0.2% of their mean size), and by at most 0.08.", "With two or more ligands on the atom, one search alone can miss a far lower form. ", "Molecules and crystals passed our check of the changes between like cases, against measured or tabulated enthalpies, which include the vibrations that these energies lack. r²SCAN+rVV10's mean errors, with their shares of the enthalpies' mean size, were 0.17 eV (5%) for 19 sublimations of halides, 0.10 eV (9%) for 13 gaseous dimers and adducts, 0.31 eV (33%) for 9 gas reactions that each exchange two to four F for Cl (half of it from InF₃ alone) and 0.33 eV (35%) for 4 reactions that form gaseous acetylacetonates. In the first two groups its values mostly lie above the enthalpies. On r²SCAN+rVV10's structures the four shares were 4, 8, 50 and 52% in HSE06-D3(BJ); 11, 10, 39 and 46% in rev-vdW-DF2; 43, 42, 41 and 53% in RPBE; 4, 5, 35 and 24% in ωB97M-V.", "Energies are electronic ones, extrapolated to no smearing, with no zero-point, thermal or entropy terms and no spin–orbit coupling. They hold for this slab and coverage, and the slab's size wasn't varied for this case.", "These are differences between minima. No barrier was calculated, nor any decomposition of the ligands, and each gas is the one written molecule, though some would condense or form larger ones."], "values": [{"quantity": "energy to take up the last ligand", "definition": "[the starting surface] + pyridine → [the surface with 1 py on its Hf atom]", "eV": {"r²SCAN+rVV10": -1.93, "HSE06-D3(BJ)": -1.81, "rev-vdW-DF2": -1.66, "RPBE": -0.56, "ωB97M-V": -1.93}, "agreement": "The 4 methods with dispersion agree on the sign, and span 0.27 eV, or 14% of r²SCAN+rVV10's value. RPBE, without dispersion, has the same sign as r²SCAN+rVV10."}, {"quantity": "energy for the atom to leave with its ligands", "definition": "[the surface with 1 py on its Hf atom] → [the surface without its Hf atom and 4 F] + HfF₄(py)", "eV": {"r²SCAN+rVV10": 4.37, "HSE06-D3(BJ)": 3.92, "rev-vdW-DF2": 3.29, "RPBE": 0.67, "ωB97M-V": 4.43}, "agreement": "The 4 methods with dispersion agree on the sign, and span 1.14 eV, or 26% of r²SCAN+rVV10's value. RPBE, without dispersion, has the same sign as r²SCAN+rVV10."}, {"quantity": "energy for the atom to leave as its plain halide", "definition": "[the starting surface] → [the surface without its Hf atom and 4 F] + HfF₄", "eV": {"r²SCAN+rVV10": 3.65, "HSE06-D3(BJ)": 3.23, "rev-vdW-DF2": 2.69, "RPBE": 0.81, "ωB97M-V": 3.69}, "agreement": "The 4 methods with dispersion agree on the sign, and span 1.00 eV, or 27% of r²SCAN+rVV10's value. RPBE, without dispersion, has the same sign as r²SCAN+rVV10."}, {"quantity": "energy of the whole removal from this site", "definition": "[the starting surface] + pyridine → [the surface without its Hf atom and 4 F] + HfF₄(py)", "eV": {"r²SCAN+rVV10": 2.45, "HSE06-D3(BJ)": 2.11, "rev-vdW-DF2": 1.63, "RPBE": 0.11, "ωB97M-V": 2.5}, "agreement": "The 4 methods with dispersion agree on the sign, and span 0.87 eV, or 36% of r²SCAN+rVV10's value. RPBE, without dispersion, has the same sign as r²SCAN+rVV10."}, {"quantity": "energy of the whole removal from the bulk crystal", "definition": "[one Hf atom's share of the bulk crystal] + pyridine → HfF₄(py)", "eV": {"r²SCAN+rVV10": 1.53, "HSE06-D3(BJ)": 1.26, "rev-vdW-DF2": 0.92, "RPBE": -0.21, "ωB97M-V": 1.58}, "agreement": "The 4 methods with dispersion agree on the sign, and span 0.66 eV, or 43% of r²SCAN+rVV10's value. RPBE, without dispersion, has the opposite sign to r²SCAN+rVV10."}], "states": {"about": "All of these are r²SCAN+rVV10's, unless a key names another method. An atom's number is its place in the cell, and a bonded neighbour is any atom within about 1.3 times the sum of the covalent radii. A slab's gap and edges are those of the whole thin slab at its k-points, surface states and underside included, so they aren't the material's own. Where a molecule has no bound empty level, its LUMO is a state of its box. The dipole is the whole cell's, and is positive where its positive end is on top. Numbers differ from state to state. Positions are those of the reacting atom, its ligands and their bonded neighbours, or of the atoms around a vacancy, with the vacuum along +z.", "each": [{"state": "the starting surface", "formula": "Hf₃₂F₁₂₈", "bonded_neighbours_Å": {"Hf30": "F148 1.87, F128 2.01, F134 2.02, F117 2.02, F139 2.04, F109 2.11"}, "bonds_that_tie_it_to_the_surface_Å": {"Hf30": [2.01, 2.02, 2.02, 2.04, 2.11]}, "bader_charges_e": {"Hf30": 2.91}, "gap_eV": {"r²SCAN+rVV10": 6.05, "HSE06-D3(BJ)": 7.61}, "band_edges_from_the_vacuum_eV": {"r²SCAN+rVV10": {"highest_filled": -10.83, "lowest_empty": -4.78}, "HSE06-D3(BJ)": {"highest_filled": -11.99, "lowest_empty": -4.38}}, "dipole_e_Å": 0.0, "positions_Å": "Hf30 4.20 6.51 17.83; F109 5.38 6.00 16.17; F117 4.10 4.52 18.15; F128 5.95 7.34 18.35; F134 3.69 8.34 17.14; F139 2.76 6.08 16.46; F148 3.32 6.80 19.46"}, {"state": "the surface with 1 py on its Hf atom", "formula": "Hf₃₂C₅H₅NF₁₂₈", "other_starts_relaxed_by_dft_lie_higher_by_eV": [0.0, 0.03], "bonded_neighbours_Å": {"Hf30": "F148 1.89, F128 2.06, F117 2.07, F134 2.07, F109 2.10, F139 2.11, N161 2.31"}, "bonds_that_tie_it_to_the_surface_Å": {"Hf30": [2.06, 2.07, 2.07, 2.1, 2.11]}, "ligands'_bonds_to_metal_atoms_Å": ["py: N161–Hf30 2.31"], "rise_from_its_starting_place_Å": 0.07, "bader_charges_e": {"Hf30": 2.9, "N161": -1.37, "sum over the ligands": 0.17}, "gap_eV": {"r²SCAN+rVV10": 4.06, "HSE06-D3(BJ)": 4.91}, "band_edges_from_the_vacuum_eV": {"r²SCAN+rVV10": {"highest_filled": -7.78, "lowest_empty": -3.72}, "HSE06-D3(BJ)": {"highest_filled": -8.21, "lowest_empty": -3.3}}, "dipole_e_Å": 0.89, "positions_Å": "Hf30 4.24 6.50 17.90; F109 5.44 5.94 16.27; F117 3.78 4.49 18.04; F128 5.83 7.79 18.16; F134 3.62 8.32 17.12; F139 2.83 6.08 16.39; F148 3.02 6.84 19.30; N161 5.57 5.53 19.52; C162 4.96 4.99 20.59; C163 5.67 4.29 21.56; C164 7.04 4.14 21.42; C165 7.66 4.70 20.31; C166 6.90 5.38 19.39; H167 3.89 5.13 20.66; H168 5.13 3.87 22.40; H169 7.61 3.59 22.15; H170 8.73 4.60 20.15; H171 7.35 5.81 18.51"}, {"state": "pyridine", "formula": "C₅H₅N", "bader_charges_e": {"N1": -1.24}}, {"state": "the surface without its Hf atom and 4 F", "formula": "Hf₃₁F₁₂₄", "other_starts_relaxed_by_dft_lie_higher_by_eV": [0.05, 0.13, 0.31], "bonded_neighbours_Å": {"F136": "Hf30 1.91", "F115": "Hf24 1.88", "Hf21": "F126 1.88, F138 1.89, F108 2.01, F109 2.11, F125 2.13, F112 2.14", "Hf24": "F115 1.88, F140 1.89, F141 2.03, F116 2.07, F121 2.11, F130 2.13", "Hf29": "F143 1.86, F129 2.03, F123 2.05, F128 2.06, F127 2.06, F137 2.08", "Hf22": "F52 2.02, F50 2.03, F112 2.04, F53 2.04, F45 2.08, F118 2.08, F111 2.09", "F126": "Hf21 1.88", "Hf25": "F139 1.88, F131 1.91, F122 2.13, F141 2.14, F117 2.15, F114 2.16, F108 2.20"}, "gap_eV": {"r²SCAN+rVV10": 5.8, "HSE06-D3(BJ)": 7.39}, "dipole_e_Å": -0.1, "positions_Å": "Hf21 -1.84 -3.47 17.81; Hf22 -2.16 -6.42 15.01; Hf24 2.93 2.53 17.92; Hf25 -0.41 0.39 17.89; Hf29 2.57 10.26 16.90; F115 2.97 4.06 19.01; F126 -1.27 -4.56 19.22; F136 2.88 6.15 16.21"}, {"state": "HfF₄(py)", "formula": "HfC₅H₅NF₄", "other_starts_relaxed_by_dft_lie_higher_by_eV": [0.0], "bonded_neighbours_Å": {"Hf1": "F4 1.90, F2 1.91, F3 1.91, F5 1.91, N6 2.40"}, "bader_charges_e": {"Hf1": 2.79, "F2": -0.72, "F3": -0.72, "F4": -0.71, "F5": -0.72, "N6": -1.35}, "homo_lumo_gap_eV": {"r²SCAN+rVV10": 4.95, "HSE06-D3(BJ)": 5.74}, "positions_Å": "Hf1 7.69 11.34 7.00; F2 6.86 12.77 6.05; F3 6.42 9.96 6.58; F4 9.35 11.23 6.07; F5 7.75 12.17 8.72; N6 8.61 9.54 8.29; C7 8.48 8.27 7.87; C8 9.09 7.21 8.51; C9 9.86 7.47 9.64; C10 9.99 8.78 10.08; C11 9.35 9.78 9.38; H12 7.86 8.12 7.00; H13 8.96 6.21 8.14; H14 10.36 6.66 10.16; H15 10.58 9.02 10.95; H16 9.41 10.82 9.69"}, {"state": "HfF₄", "formula": "HfF₄", "bonded_neighbours_Å": {"Hf1": "F5 1.89, F2 1.89, F4 1.89, F3 1.89"}, "bader_charges_e": {"Hf1": 2.78, "F5": -0.69}}]}, "run_times": ["r²SCAN+rVV10 relaxation in our DFT code, with the learned potential PET-MAD choosing the steps, 12 runs (155 to 171 atoms): 59 to 263 s each on 16 vCPUs (AMD EPYC, Intel Xeon).", "r²SCAN+rVV10 single point in our DFT code, with a search for lower electronic states, 12 runs (155 to 171 atoms): 144 to 654 s each on 16 vCPUs (AMD EPYC, Intel Xeon).", "search for low forms with the learned potential PET-MAD and D3(BJ), 3 runs (155 to 171 atoms): 2,035 to 5,680 s each on 16 vCPUs (AMD EPYC, Intel Xeon).", "search for low forms with the learned potential PET-MAD and D3(BJ), 3 runs (155 to 160 atoms): 2,916 to 3,122 s each on 32 vCPUs (AMD EPYC).", "rev-vdW-DF2 single point in our DFT code, with a search for lower electronic states, 4 runs (155 to 171 atoms): 68 to 135 s each on 16 vCPUs (AMD EPYC, Intel Xeon).", "RPBE single point in our DFT code, with a search for lower electronic states, 4 runs (155 to 171 atoms): 55 to 158 s each on 16 vCPUs (AMD EPYC, Intel Xeon).", "HSE06-D3(BJ) single point in our DFT code, with a search for lower electronic states, 2 runs (155 to 160 atoms): 26 to 29 s each on one H200.", "ωB97M-V single point in our DFT code, with a search for lower electronic states, 2 runs (155 to 160 atoms): 72 to 75 s each on one H200.", "HSE06-D3(BJ) single point in our DFT code, with a search for lower electronic states (171 atoms): 1,579 s on 16 vCPUs (Intel Xeon).", "a run of our DFT code that needed more memory (171 atoms): 931 s on 16 vCPUs (AMD EPYC).", "ωB97M-V single point in our DFT code, with a search for lower electronic states (171 atoms): 3,559 s on 32 vCPUs (Intel Xeon).", "search for a molecule's low forms with the learned potential OrbMol-v2, 3 runs (5 to 16 atoms): 16 to 45 s each on 8 vCPUs (Intel Xeon).", "r²SCAN+rVV10 relaxation of a molecule in our DFT code, with the learned potential OrbMol-v2 choosing the steps, 4 runs (5 to 16 atoms): 21 to 208 s each on 16 vCPUs (AMD EPYC).", "r²SCAN+rVV10 single point of a molecule in our DFT code, with a search for lower electronic states, 2 runs (5 to 11 atoms): 57 to 74 s each on 8 vCPUs (AMD EPYC).", "rev-vdW-DF2 single point of a molecule in our DFT code, with a search for lower electronic states, 2 runs (5 to 11 atoms): 22 to 30 s each on 8 vCPUs (AMD EPYC).", "RPBE single point of a molecule in our DFT code, with a search for lower electronic states, 2 runs (5 to 11 atoms): 11 to 16 s each on 8 vCPUs (AMD EPYC).", "HSE06-D3(BJ) single point of a molecule in our DFT code, with a search for lower electronic states (11 atoms): 37 s on 8 vCPUs (AMD EPYC).", "ωB97M-V single point of a molecule in our DFT code, with a search for lower electronic states (11 atoms): 92 s on 8 vCPUs (AMD EPYC).", "HSE06-D3(BJ) single point in our DFT code, with a search for lower electronic states (155 atoms): 26 s on one H100.", "ωB97M-V single point in our DFT code, with a search for lower electronic states (155 atoms): 77 s on one H100.", "r²SCAN+rVV10 single point of a molecule in our DFT code, with a search for lower electronic states, 2 runs (16 atoms): 130 to 175 s each on 16 vCPUs (AMD EPYC 9755, Intel Xeon).", "rev-vdW-DF2 single point of a molecule in our DFT code, with a search for lower electronic states (16 atoms): 71 s on 16 vCPUs (AMD EPYC 9755).", "RPBE single point of a molecule in our DFT code, with a search for lower electronic states (16 atoms): 45 s on 16 vCPUs (AMD EPYC 9755).", "HSE06-D3(BJ) single point of a molecule in our DFT code, with a search for lower electronic states (16 atoms): 81 s on 16 vCPUs (Intel Xeon).", "ωB97M-V single point of a molecule in our DFT code, with a search for lower electronic states (16 atoms): 221 s on 16 vCPUs (AMD EPYC).", "HSE06-D3(BJ) single point of a molecule in our DFT code, with a search for lower electronic states (5 atoms): 11 s on one H200.", "ωB97M-V single point of a molecule in our DFT code, with a search for lower electronic states (5 atoms): 17 s on one H100.", "r²SCAN+rVV10 single point of the bulk crystal in our DFT code, with a search for lower electronic states (30 atoms): 32 s on 16 vCPUs (AMD EPYC).", "rev-vdW-DF2 single point of the bulk crystal in our DFT code, with a search for lower electronic states (30 atoms): 13 s on 16 vCPUs (AMD EPYC).", "RPBE single point of the bulk crystal in our DFT code, with a search for lower electronic states (30 atoms): 12 s on 16 vCPUs (AMD EPYC).", "HSE06-D3(BJ) single point of the bulk crystal in our DFT code, with a search for lower electronic states (30 atoms): 26 s on one H200.", "ωB97M-V single point of the bulk crystal in our DFT code, with a search for lower electronic states (30 atoms): 43 s on one H200."]}